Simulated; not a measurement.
{"formula": "Zn5SeS4", "space_group": "P3m1", "property": "electronic permittivity and Born charges", "method": {"name": "HSE06 perturbation theory, with the ions held, on the structure from r²SCAN", "program": "dft", "known_error": "In our tests of HSE06 on 19 crystals without moments, the electronic permittivity was typically 2% from the measured one, and at worst 35% too low."}, "notes": ["The indices and the reflectance, at normal incidence, hold well below the gap and above the vibrations, and the polarisability is by Clausius and Mossotti's relation. A single permittivity is a mean over directions, and the single index and the reflectance follow from the mean electronic permittivity. The principal indices are listed lowest first, and the birefringence is their spread.", "Tensors have x along a and y in the plane of a and b, and a Born tensor is that of the atom at its site's listed position, with a row for each direction of the field. An element's sites are numbered in the structure's order.", "The structure's stability wasn't tested in HSE06.", "The remaining notes are on the crystal's structure and ground state.", "The gap in r²SCAN is typically 20 to 30% too narrow, by our tests."], "caution": "Some of these results are doubtful; see the notes after them.", "structure": {"cell": {"a": 3.845, "c": 31.56}, "sites": [["Zn", "1a", 0, 0, 0], ["Zn", "1a", 0, 0, 0.1965], ["Zn", "1a", 0, 0, 0.3933], ["Zn", "1a", 0, 0, 0.59], ["Zn", "1a", 0, 0, 0.7951], ["Zn", "1b", "1/3", "2/3", 0.0982], ["Zn", "1b", "1/3", "2/3", 0.2949], ["Zn", "1b", "1/3", "2/3", 0.4916], ["Zn", "1b", "1/3", "2/3", 0.688], ["Zn", "1b", "1/3", "2/3", 0.8929], ["Se", "1a", 0, 0, 0.7173], ["Se", "1a", 0, 0, 0.9222], ["S", "1a", 0, 0, 0.1224], ["S", "1a", 0, 0, 0.3191], ["S", "1a", 0, 0, 0.5158], ["S", "1b", "1/3", "2/3", 0.024], ["S", "1b", "1/3", "2/3", 0.2208], ["S", "1b", "1/3", "2/3", 0.4175], ["S", "1b", "1/3", "2/3", 0.6142], ["S", "1b", "1/3", "2/3", 0.8191]], "relaxed_in": "r²SCAN", "starting_structure": "a calculated one from the Alexandria database"}, "values": {"electronic_permittivity": 5.28, "refractive_index": 2.3, "principal_refractive_indices": [2.29, 2.29, 2.311], "birefringence": 0.02, "reflectance_below_the_gap": 0.155, "electronic_polarisability_Å3_per_formula_unit": 28.3, "electronic_permittivity_tensor": [[5.25, 0, 0], [0, 5.25, 0], [0, 0, 5.34]], "born_charges_e": [{"site": "Zn1", "mean": 1.99, "tensor": [[1.95, 0, 0], [0, 1.95, 0], [0, 0, 2.07]]}, {"site": "Zn2", "mean": 2.03, "tensor": [[1.98, 0, 0], [0, 1.98, 0], [0, 0, 2.13]]}, {"site": "Zn3", "mean": 2.03, "tensor": [[1.99, 0, 0], [0, 1.99, 0], [0, 0, 2.13]]}, {"site": "Zn4", "mean": 2.03, "tensor": [[1.98, 0, 0], [0, 1.98, 0], [0, 0, 2.12]]}, {"site": "Zn5", "mean": 1.99, "tensor": [[1.95, 0, 0], [0, 1.95, 0], [0, 0, 2.06]]}, {"site": "Zn6", "mean": 2.03, "tensor": [[1.98, 0, 0], [0, 1.98, 0], [0, 0, 2.12]]}, {"site": "Zn7", "mean": 2.03, "tensor": [[1.99, 0, 0], [0, 1.99, 0], [0, 0, 2.13]]}, {"site": "Zn8", "mean": 2.03, "tensor": [[1.98, 0, 0], [0, 1.98, 0], [0, 0, 2.13]]}, {"site": "Zn9", "mean": 1.91, "tensor": [[1.91, 0, 0], [0, 1.91, 0], [0, 0, 1.89]]}, {"site": "Zn10", "mean": 1.9, "tensor": [[1.91, 0, 0], [0, 1.91, 0], [0, 0, 1.88]]}, {"site": "Se1", "mean": -1.85}, {"site": "Se2", "mean": -1.85}, {"site": "S1", "mean": -2.04, "tensor": [[-1.99, 0, 0], [0, -1.99, 0], [0, 0, -2.13]]}, {"site": "S2", "mean": -2.03, "tensor": [[-1.98, 0, 0], [0, -1.98, 0], [0, 0, -2.13]]}, {"site": "S3", "mean": -2.03, "tensor": [[-1.99, 0, 0], [0, -1.99, 0], [0, 0, -2.13]]}, {"site": "S4", "mean": -2.04, "tensor": [[-2.0, 0, 0], [0, -2.0, 0], [0, 0, -2.12]]}, {"site": "S5", "mean": -2.03, "tensor": [[-1.98, 0, 0], [0, -1.98, 0], [0, 0, -2.13]]}, {"site": "S6", "mean": -2.03, "tensor": [[-1.98, 0, 0], [0, -1.98, 0], [0, 0, -2.13]]}, {"site": "S7", "mean": -2.03, "tensor": [[-1.99, 0, 0], [0, -1.99, 0], [0, 0, -2.1]]}, {"site": "S8", "mean": -2.03, "tensor": [[-2.01, 0, 0], [0, -2.01, 0], [0, 0, -2.08]]}]}, "ground_state": {"method": "r²SCAN", "program": "dft", "energy_above_hull_meV_per_atom": 11, "magnetic_order": "none"}, "notes_on_the_results": {"notes": ["Those differ slightly, which adds to the error of any difference between the runs, and can by itself fail a check.", "The field's k-mesh was a little too coarse. So HSE06's response is corrected by two thirds of the change that r²SCAN shows from that mesh to a converged one, since HSE06's electronic permittivity changed by about that share in our tests. Uncorrected, the mean electronic permittivity is 5.20.", "The remaining notes are on the crystal's structure and ground state.", "Another structure of this formula, one from the Materials Project in space group I-4m2, lies 5 meV per atom below the crystal."]}, "run_times": {"this_property": ["HSE06 single point (20 atoms, 25 k-points): 21 s on 16 vCPUs (AMD EPYC).", "HSE06 DFPT permittivity and Born charges with their ground state (20 atoms, 25 k-points): 4.6 min on 32 vCPUs (AMD EPYC).", "r²SCAN DFPT permittivity and Born charges with their ground state (20 atoms, 25 k-points): 66 s on 16 vCPUs (AMD EPYC).", "r²SCAN DFPT permittivity and Born charges with their ground state (20 atoms, 49 k-points, further k-points of its own for the field's response): 54 s on 16 vCPUs (AMD EPYC).", "Together these used 3.1 vCPU-hours."]}}